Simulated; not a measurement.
{"formula": "Na3MoO4Cl", "space_group": "P4/nmm", "property": "an insulator's optical gap, which is its quasiparticle gap less the exciton's binding", "method": {"name": "G₀W₀ with the Bethe–Salpeter equation, starting from the crystal as relaxed in r²SCAN", "program": "dft", "as_run": ["Optical gap by G₀W₀ and the Bethe–Salpeter equation, in the DFT code, from r²SCAN's states on its structure from r²SCAN. Spin–orbit coupling, phonons and the ions' screening are left out."], "by_quantity": ["optical gap: G₀W₀ and the Bethe–Salpeter equation, for the lowest exciton, which may be dark or indirect"], "in_general": "The lowest singlet exciton's binding energy is taken off G₀W₀'s gap from r²SCAN, which copper can make 1 eV too low. Spin–orbit coupling, phonons and the ions' screening are left out. The result missed 45 measured optical gaps above 3 eV by 0.4 eV on average, against HSE06's 0.8. It was 0.3 eV too high in d⁰ and f⁰ oxides under 5 eV, probably partly because our basis is incomplete, and averaged 0.3 too low above 5 eV. The DFT code calculates the quasiparticle levels and solves the equation. Our own scripts extrapolate both in k-points and basis, subtract the binding from the gap, and use the Wannier–Mott formula for an exciton that is too wide.", "caveats": ["No parameter was fitted to measurement, but r²SCAN is G₀W₀'s usual start here because it came nearest to measured gaps in tests, which may have included this crystal."]}, "notes": ["Optical gap by G₀W₀ and the Bethe–Salpeter equation, in the DFT code, from r²SCAN's states on its structure from r²SCAN. Spin–orbit coupling, phonons and the ions' screening are left out."], "values": {"optical_gap_by_G₀W₀_and_the_Bethe–Salpeter_equation_in_eV": 4.58, "energy_of_the_lowest_direct_exciton_by_G₀W₀_and_the_Bethe–Salpeter_equation_in_eV": 4.6, "excess_of_the_least_direct_gap_over_the_band_gap_by_G₀W₀_before_the_exciton_in_eV": 0.02, "binding_energy_of_the_exciton_that_the_optical_gap_counts_in_eV": 2.99, "band_gap_by_G₀W₀_before_the_exciton_in_eV": 7.57, "is_found_to_have_a_dark_or_weak_lowest_exciton_with_no_bright_line_within_0.4_eV_(counted_as_no_if_its_brightness_isn't_calculated)": true}, "structure": {"origin_choice": 2, "cell": {"a": 7.456, "c": 5.304}, "sites": [["Na", "2c", 0.25, 0.25, 0.3566], ["Na", "4d", 0, 0, 0], ["Mo", "2b", 0.75, 0.25, 0.5], ["O", "8i", 0.25, 0.5602, 0.299], ["Cl", "2c", 0.25, 0.25, 0.8415]], "relaxed_in": "r²SCAN", "starting_structure": "a measured one from the Crystallography Open Database"}, "notes_on_the_results": {"notes": ["Band gap by G₀W₀: 7.57 eV, indirect, from A to Γ. The least direct gap is 7.59 eV, at Γ. Other k-points, in another valley or along a flat band, lie so near an edge in energy that whether the gap is direct is too close to tell. Taken at face value, the valence band is 0.02 eV lower at Z than at A. In r²SCAN the valence-band top is at Z, where G₀W₀'s band is too near its own top to tell which is higher.", "On r²SCAN's bands, all moved by one shift, the equation binds the lowest singlet exciton by 3.16 eV below the least direct gap, with an electronic permittivity of 2.40 in the random-phase approximation, after numerical corrections to the 3.17 and 3.17 eV that meshes of 36 and 64 k-points give. On G₀W₀'s own levels, by a run on a coarse mesh, that becomes 2.99 eV.", "The lowest singlet (2 states alike) is dark, with an oscillator strength under 0.0001 per nm³. It sets the optical gap all the same, since it can still absorb a little, by itself or with a phonon. Where the first bright line lies isn't settled.", "Optical gap: 4.58 eV, with a numerical error of about 0.14 eV. The binding energy is taken off the band gap, which lies a little under the least direct one."], "on_the_method": {"uncertainty_of_the_calculation": {"optical gap": "0.14 eV"}}}, "run_times": {"this_calculation": ["G₀W₀@r²SCAN quasiparticle energies with their ground state, 5 runs (18 atoms): from 10 s (2 k-points, 742 bands, 100 eV screening cutoff) to 48 s (16 k-points, 742 bands, 100 eV screening cutoff) on 4 vCPUs (AMD EPYC), summing to 2.4 min.", "G₀W₀@r²SCAN quasiparticle energies with their ground state (18 atoms, 2 k-points, 2,879 bands, 260 eV screening cutoff): 48 s on 16 vCPUs (Intel Xeon).", "r²SCAN single point with band energies, 2 runs (18 atoms): 6 s (45 k-points, bands at 2 k-points) and 13 s (175 k-points, bands at 12 k-points) on 4 vCPUs (AMD EPYC).", "r²SCAN single point with band energies (18 atoms, 175 k-points, bands at 53 k-points): 10 s on 16 vCPUs (Intel Xeon).", "r²SCAN DFPT permittivity and Born charges with their ground state (18 atoms, 48 k-points): 51 s on 16 vCPUs (AMD EPYC).", "BSE@r²SCAN singlet and triplet excitons with their ground state and RPA screening, 5 runs (18 atoms): from 20 s (16 k-points, 30 valence and 12 conduction bands, 237 empty bands in the screening, 50 eV screening cutoff) to 2.1 min (16 k-points, 30 valence and 46 conduction bands, 773 empty bands in the screening, 110 eV screening cutoff) on 16 vCPUs, summing to 5.2 min.", "BSE@G₀W₀@r²SCAN singlet exciton with its quasiparticle energies and ground state (18 atoms, 36 k-points, 30 valence and 12 conduction bands, 670 empty bands in the screening, 100 eV screening cutoff): 6.3 min on 16 vCPUs (AMD EPYC).", "Together these used 3.7 vCPU-hours."]}}